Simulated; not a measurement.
{"material": "amorphous Sb₂₇Ga₁₇Te₅₀Se₆", "nominal_atomic_percent": {"Ga": 17.0, "Sb": 27.0, "Se": 6.0, "Te": 50.0}, "how_its_cells_were_made": "A learned potential (a NEP) cooled 6 melts of about 100 atoms (starting temperature 1200 K) at 0.7 K/ps, under 0.3 GPa, and another, PET-MAD, annealed them. VASP, in r²SCAN+rVV10 without spin, then relaxed each glass's atoms and volume at 0 K. The melts were cooled under a load, which was chosen to bring six trial glasses near their measured densities. So fast a quench leaves more disorder than a real glass has, and the composition may really crystallise or unmix.", "cell": "Number 6 of 6. One cell's values scatter about the glass's.", "atoms_in_the_cell": {"Ga": 17, "Sb": 27, "Se": 6, "Te": 50}, "structure": {"method": "A learned potential's quench, last relaxed in r²SCAN+rVV10 by our DFT code.", "cubic_cell_side_angstrom": 15.04, "positions_angstrom": {"Ga": [[1.66, 8.44, 10.47], [5.09, 6.18, 5.49], [11.24, 3.71, 14.35], [3.94, 7.02, 1.69], [9.78, 11.26, 1.75], [8.96, 12.3, 13.02], [12.17, 6.96, 3.69], [14.45, 14.41, 3.6], [8.64, 11.52, 7.4], [10.76, 7.37, 0.34], [7.06, 8.97, 14.53], [12.13, 4.82, 7.16], [8.81, 13.52, 4.41], [4.16, 4.26, 2.85], [2.08, 13.28, 6.33], [12.12, 2.26, 4.91], [9.85, 10.01, 10.14]], "Sb": [[6.96, 8.22, 8.35], [8.81, 4.47, 4.72], [1.5, 6.77, 5.22], [0.51, 14.14, 14.92], [14.99, 1.96, 0.4], [4.62, 4.58, 9.54], [7.16, 2.03, 4.57], [5.42, 14.71, 6.68], [2.64, 1.01, 10.55], [11.77, 13.59, 10.53], [0.11, 7.76, 1.49], [3.4, 3.5, 11.92], [14.07, 8.61, 12.92], [12.5, 8.17, 8.21], [6.55, 4.25, 13.87], [5.31, 10.58, 4.78], [9.15, 1.24, 13.34], [2.69, 14.11, 1.86], [8.07, 5.23, 11.62], [6.43, 1.73, 12.41], [0.85, 4.63, 10.91], [14.48, 0.8, 7.37], [12.14, 1.56, 0.66], [13.86, 11.72, 6.15], [3.15, 10.69, 13.3], [12.37, 1.27, 9.34], [6.26, 12.33, 0.88]], "Se": [[2.65, 5.04, 1.2], [10.06, 6.92, 2.55], [0.84, 12.43, 4.41], [10.49, 11.87, 3.92], [11.29, 6.77, 5.94], [5.79, 6.23, 3.13]], "Te": [[3.93, 8.2, 6.63], [9.01, 14.17, 11.06], [2.81, 0.63, 5.86], [0.37, 10.79, 14.13], [3.27, 13.49, 12.64], [1.45, 2.71, 8.65], [4.41, 14.92, 14.77], [14.15, 3.58, 6.05], [4.37, 12.01, 7.11], [7.52, 9.85, 1.92], [3.23, 10.46, 10.38], [4.78, 7.74, 14.42], [7.12, 5.34, 6.89], [11.19, 11.15, 8.07], [9.16, 0.71, 3.16], [6.24, 13.16, 3.79], [10.49, 3.22, 11.84], [6.57, 11.16, 13.1], [3.56, 11.37, 1.37], [12.75, 14.61, 13.02], [1.43, 7.12, 12.8], [9.01, 7.64, 13.48], [14.25, 9.61, 10.27], [7.86, 9.67, 5.71], [12.81, 5.6, 9.53], [13.25, 9.38, 2.95], [5.07, 14.93, 9.51], [0.25, 12.96, 8.27], [14.23, 1.38, 11.45], [0.7, 1.61, 3.09], [7.38, 10.89, 9.65], [11.03, 10.83, 12.35], [9.58, 7.52, 9.33], [10.2, 2.95, 6.72], [7.1, 2.97, 9.96], [14.8, 9.09, 6.49], [3.15, 4.34, 5.31], [8.78, 3.56, 0.43], [12.46, 14.74, 5.34], [13.53, 13.17, 1.55], [5.63, 6.88, 10.85], [5.51, 2.16, 2.3], [2.33, 8.63, 3.18], [11.78, 9.9, 0.56], [12.7, 5.9, 14.47], [11.64, 3.48, 2.73], [1.95, 6.33, 8.93], [9.39, 13.41, 0.3], [14.47, 5.61, 3.22], [8.65, 14.05, 6.99]]}}, "density": {"method": "The volume that VASP's r²SCAN+rVV10 gave after the learned potential's quench.", "known_error": "It was about 4% under the measured density in 32 chalcogenide glasses and films.", "g_per_cm3": 5.53}, "thermal_conductivity": {"method": "Calculated by the harmonic theory of Allen and Feldman, in r²SCAN+rVV10 without spin, by our plane-wave PAW DFT code. That relaxed the cell's atoms again at its volume, to 0.003 eV/Å, and found its force constants by perturbation theory, at 420 eV and Γ. They were interpolated to 4×4×4 wavevectors, with the long-ranged forces of the Born charges. A mode's diffusivity sums its couplings to the others by the heat flux, and we gave that sum's delta function a Gaussian's standard deviation of 0.31 meV, which is four spacings of the lower half of the modes. The modes have Bose–Einstein statistics, and the structure is frozen at every temperature. Anharmonicity, the long free paths of sound waves, any electrons' heat and a film's interfaces are left out.", "known_error": "It usually reads low, and it failed its check on changes. For about 35 chalcogenide glasses and films at room temperature, it gave a median of about 0.75 of the measured value, and 0.6 to 1.15 for eight in ten. Most bulk selenides read about 0.7, as did Ge₂Sb₂Te₅, the best-measured film, while one laboratory's films and two Te-rich glasses mostly read high. It followed the changes among bulk Ge–Ga–Se glasses, but among like tellurides it did worse than assuming none. Other temperatures are unchecked, and many such glasses soften or crystallise below 600 K.", "at_300_k_w_per_m_k": 0.137, "along_x_y_and_z_at_300_k_w_per_m_k": [0.14, 0.141, 0.128], "by_temperature_w_per_m_k": {"100 K": 0.128, "150 K": 0.133, "200 K": 0.135, "250 K": 0.136, "300 K": 0.137, "400 K": 0.137, "500 K": 0.137, "600 K": 0.138}}, "dielectric_response": {"method": "Perturbation theory in r²SCAN+rVV10 by our DFT code, on one shifted k-point, with the ions' part from the harmonic modes at Γ. One soft mode can dominate that part in a cell.", "known_error": "These weren't checked against measurements, and defect levels in a quenched cell's gap can inflate them. In 99 chalcogenide cells the electronic constant was a median 6% above that of a method in VASP, and the static one 9%. In this cell, the program warned that the k-points may be too few for this response.", "electronic_dielectric_constant": 14.8, "static_dielectric_constant": 31.8, "mean_born_charges_e": {"Ga": 2.46, "Sb": 2.49, "Se": -2.32, "Te": -1.9}}, "run_times": ["r²SCAN+rVV10 relaxation, perturbation theory with a field and Allen–Feldman sums in our DFT code (100 atoms): 4,063 s on 16 vCPUs (AMD EPYC)."]}